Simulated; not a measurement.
{"film": "amorphous In–Ga–Zn oxide (In:Ga:Zn = 5:1:3)", "defect": "one H in an oxygen vacancy", "series": "Single H atoms in oxygen vacancies in amorphous In–Ga–Zn oxide (In:Ga:Zn = 5:1:3), from site to site", "method": "Plane-wave PAW DFT in our DFT code, at the one k-point (¼, ¼, ¼) and at the film's own fixed lattice. r²SCAN found the structures, with the middle of a smooth cutoff at 330 eV in the searches and then at 540 eV. HSE06, DD-PBE0 and HISS are single points at those structures, at 510 eV. DD-PBE0 has 1/ε∞ = 0.255 of exact exchange, by the film's calculated ε∞, and HISS is a double range-separated hybrid. An even number of electrons was relaxed without spin, and then tested for a lower magnetic state in r²SCAN, but in the hybrids only at saddles with a narrow gap. \"HSE06, relaxed\" is no single point, but has each structure converged again in HSE06. At each charge DFT relaxed starting structures about the site, and for a full shell that stayed there a learned potential proposed more. The lowest form at the site was taken, which needn't be the lowest in the cell. Where hops were searched, it then settled, step by step, into any lower minimum that it reaches with its electrons kept, either over less than 0.2 eV or, if that minimum is no hop away, by a way no higher than its lowest hop. Values are for the settled form unless they say otherwise. Only forms with the H on metal were searched, and a hydroxyl beside trapped electrons may lie lower. Further electrons count as the defect's if a metal within 4.2 Å of the H has a good share of them, so their trap may be a new bond beside it. Some starts at −1 moved metals or an O by 1 to 3 Å to make room for one, and how fast such a form arises is unknown. The learned potential followed up only the first round of those starts, and only where that gave a new or lower form. A formation energy has the Fermi level at the conduction edge, counts O from ½O₂ and H from ½H₂ at rest, and has Kumagai and Oba's correction for a charge's images. A level (q/q′) is the Fermi level at which those charges tie. Levels are counted from the same method's conduction edge in the perfect cell, with its atoms at rest, so a negative one is in the gap and a positive one in the band. That edge is at Γ, from a 2×2×2 mesh. Electrons that spread over more than a quarter of the atoms are the band's, and give no value. Atoms' shares and charges, lengths and harmonic wavenumbers are r²SCAN's. A free energy adds the ideal gas and three modes for each atom that comes or goes, and no other change in the film's vibrations or edges. To see whether the glass itself had relaxed, each full shell's form was undone, with any missing O put back in the best of up to 25 holes. A form one hop away wasn't, and may include such a gain. It's the end of one of the lowest few hops, and others may end lower. In, Ga and Zn count as bonded to O within 2.65, 2.35 and 2.5 Å, and to H within 2.45, 2.2 and 2.25. A bond to O is broken or made if it passes that by 0.15 Å on both sides. Coordinates are in Å from the O, the vacant site, the H or the middle of two H.", "film's_making": "The film is modelled by 6 cubic, periodic and stoichiometric cells of 168 atoms, with no surface and no hydrogen of their own. A learned potential cooled each from a melt, at 10 K/ps from 1,900 to 700 K, at no pressure. 2 more of this film's cells were dropped for beginning to crystallise. r²SCAN relaxed the cells to zero pressure, though a cube keeps a shear stress of about 1 GPa, and aged them: it put a vacancy (neutral, and +2) or a proton at each O, or a hydride beside each metal atom, relaxed, undid that and relaxed again, and kept any form that was over 0.04 eV lower with no O–O or metal–metal bond. A wider search can still find lower ones. A sputtered or ALD film isn't made so, and its structure may differ.", "known_errors": "At 34 sites r²SCAN's search was repeated with twice the effort and another seed. Of their 60 forms, 49 kept their energy within 0.05 eV. Seven came out lower, by up to 0.4 eV (about 30% of r²SCAN's gap), and four higher, by up to 0.75. Forms in five compositions were relaxed again in cells eight times as large, in r²SCAN at the lower cutoff and with no new search. Some bare vacancies then gave their electrons to the band, and fell by 0.4 to 1.5 eV (30% of r²SCAN's gap or more), so the small cell can hold forms that a film wouldn't. They were all three neutral ones whose filled level lay within 0.3 eV of the conduction edge, three of 13 from there to 0.7, and seven of nine at +1 within 0.6, but none of 13 deeper forms. With electrons kept at the defect, 39 levels moved by 0.05 eV (root mean square; 4% of that gap), and 81 formation energies by 0.06, but 20 others, in which more than five atoms move over 0.5 Å, by 0.18 (15%). At the same structures, 16 r²SCAN levels differed in VASP by 0.04 eV, and 40 formation energies by 0.07 (root mean squares; 3 and 5% of the gap). From each method's conduction edge, 29 levels lay on average 0.57 eV higher in r²SCAN than in the RPA with G₀W₀'s edge, and 0.40 higher in HSE06 (19 and 14% of G₀W₀'s gap). DD-PBE0's and HISS's differed from the RPA's by 2 and 5% of it (root mean squares), though their gaps are 17% wider. Those tests were made before starts that rearrange the film were added at −1. With about twice the starts, that form's energy then stayed within 0.05 eV at 11 of 16 sites, fell at two, by up to 0.7 eV (about half of r²SCAN's gap), and rose at three, by up to 0.5. In cells eight times as large, 20 forms with two electrons trapped beside one H were relaxed again too. Five of the nine whose filled level lay over r²SCAN's conduction edge or within 0.3 eV of it gave them to the band, but none of 11 deeper ones. With their electrons kept, their levels moved by 0.05 eV (root mean square; 3% of r²SCAN's gap). ", "lab_check": "We found no measured thermodynamic level or formation energy of this defect in an amorphous film, so those and their trends with composition are unchecked. In crystalline ZnO, r²SCAN makes H on an O site a shallow donor, as is observed. Five of hydrogen's harmonic wavenumbers in crystalline ZnO and In₂O₃ were 5.3% from measured ones in r²SCAN (root mean square, with the stretches' anharmonicity taken out), which just misses our bar of 5%. This defect's two were 8% low and 5% high. HSE06's gap of amorphous InGaZnO₄ is 21% under measured ones, and DD-PBE0's and HISS's are 8 to 9% over.", "cell": {"atoms": "In40 Ga8 Zn24 O96", "side_Å": 12.89, "film's_density_g/cm³": 6.31}, "site": "cell 6, site 143 (In2Zn2), an O that was chosen at random, apart from its cell's others", "that_O_in_the_perfect_film": {"its_metals_(and_how_many_O_each_has)": "Zn at 1.99 Å (4 O), In at 2.08 Å (5 O), Zn at 2.12 Å (5 O), In at 2.19 Å (5 O)", "Bader_charge_e": -1.27, "electron's_potential_energy_over_the_mean_at_O_eV": -0.25, "atoms_within_3.5_Å_xyz": "O 0.00 0.00 0.00; Zn -0.17 -0.33 -1.96; In -0.02 1.76 1.10; Zn -2.06 -0.51 0.13; In 0.69 -1.65 1.28; O -1.44 -1.59 1.68; O -1.59 -1.75 -1.71; O -2.68 1.38 0.18; O 2.95 -0.79 -0.59; O 0.80 -3.05 -0.29; O -0.70 1.32 -2.81; O -1.17 1.11 2.80; O 1.25 -1.63 -2.58; O 1.51 1.67 2.51; O 0.71 3.31 -0.30"}, "cell's_gap_eV": {"r²SCAN": 1.07, "HSE06": 2.14, "DD-PBE0": 2.88, "HISS": 3.07, "HSE06, relaxed": 2.16}, "calculated_static_permittivity_in_the_correction": 14.3, "charges": [{"charge": "+1", "starting_structures": "28", "hydrogen_is": "H on metal", "hydrogen": [{"nearest_O_Å": 2.608, "its_metals": "Zn at 1.70 Å (3 O), In at 1.94 Å (6 O)", "Bader_charge_e": -0.43}], "from_the_chosen_site_Å": 0.91, "film's_change": {"furthest_move": "O by 1.11 Å", "move_over_0.5_Å": "4 O and 2 Zn", "bonds_broken": "2 In–O and 4 Zn–O", "bonds_made": "5 In–O and 5 Zn–O"}, "atoms_within_3.5_Å_xyz": "H 0.00 0.00 0.00; Zn -0.55 -0.81 -1.39; In -0.57 1.01 1.56; O -1.13 -1.31 1.96; O -1.06 0.83 -2.37; O 0.51 2.68 0.28; Zn 0.02 2.30 -1.61; O 2.55 -1.32 -0.05; O -2.73 0.72 0.55; Zn -2.57 -1.28 0.66; O 0.81 -2.21 -1.99; O 1.97 1.55 -1.84; O -1.96 -2.22 -1.04; O 1.09 1.03 2.97; In 2.70 -0.43 -1.90; In 0.50 -2.51 2.20", "H's_wavenumbers_cm⁻¹": [1418, 788, 709], "formation_energy_eV": {"r²SCAN": 2.67, "HSE06": 2.75, "DD-PBE0": 3.08, "HISS": 3.44, "HSE06, relaxed": 2.79}, "of_which_the_images'_correction_in_r²SCAN_eV": 0.06, "a_lower_form_one_hop_away": {"hop": "from H on metal to a hydroxyl", "barrier_in_r²SCAN_eV": 1.24, "formation_energy_eV": {"r²SCAN": 2.12, "HSE06": 2.03, "DD-PBE0": 2.36, "HISS": 2.81}}, "to_add_for_a_free_energy_eV": {"note": "Those two gases can't be in equilibrium together. In H₂, water sets a far lower potential for O, which wasn't calculated."}}, {"charge": "0", "starting_structures": "6, of which 3 gave electrons to the conduction band", "hydrogen_is": "H on metal", "hydrogen": [{"nearest_O_Å": 2.713, "its_metals": "Zn at 1.63 Å (3 O), Zn at 1.77 Å (4 O)", "Bader_charge_e": -0.43}], "trapped_electrons": {"of_the_highest_filled_level": "In with 4 O has 24% (and gains 0.41 e), In with 5 O has 11% (and gains 0.19 e)", "closest_of_those_metals": "In–In at 3.39 Å, against 3.48 in the perfect film"}, "from_the_chosen_site_Å": 1.56, "film's_change": {"furthest_move": "O by 1.38 Å", "move_over_0.5_Å": "2 O and 2 Zn", "bonds_broken": "1 Ga–O and 3 Zn–O", "bonds_made": "1 In–O, 1 Ga–O and 3 Zn–O"}, "trapped_electrons'_Kohn–Sham_level_eV": {"r²SCAN": -0.15, "HSE06": -0.66, "DD-PBE0": -1.34, "HISS": -1.2, "HSE06, relaxed": -0.7}, "formation_energy_eV": {"r²SCAN": 4.53, "HSE06": 4.45, "DD-PBE0": 4.47, "HISS": 4.86, "HSE06, relaxed": 4.44}}, {"charge": "−1", "starting_structures": "74, of which 50 gave electrons to the conduction band, 5 trapped their charge elsewhere in the film and 2 went to another place or bonding", "hydrogen_is": "H on metal", "hydrogen": [{"nearest_O_Å": 2.614, "its_metals": "Zn at 1.64 Å (3 O), Zn at 1.73 Å (4 O)", "Bader_charge_e": -0.46}], "trapped_electrons": {"of_the_highest_filled_level": "In with 4 O has 18% (and gains 0.58 e), In with 4 O has 15% (and gains 0.54 e)", "closest_of_those_metals": "In–In at 2.84 Å, against 3.48 in the perfect film"}, "from_the_chosen_site_Å": 1.7, "film's_change": {"furthest_move": "Zn by 1.42 Å", "move_over_0.5_Å": "2 Zn, 2 O and 1 In", "bonds_broken": "1 In–O, 1 Ga–O and 3 Zn–O", "bonds_made": "1 In–O, 1 Ga–O and 3 Zn–O"}, "atoms_within_3.5_Å_xyz": "H 0.00 0.00 0.00; Zn -1.13 0.16 1.18; Zn -0.21 0.05 -1.71; O -0.80 -1.87 -1.64; O 0.06 2.11 -1.74; In 1.86 -0.44 2.05; O -0.52 -0.87 2.73; O -1.70 2.00 1.37; O -2.31 0.54 -1.80; O 2.40 -1.16 -1.37; O 1.70 -2.31 0.98; O -2.76 -0.92 0.96; In -2.01 2.32 -0.72; In 0.97 -2.86 -1.02; In 1.02 2.25 2.43", "H's_wavenumbers_cm⁻¹": [1605, 950, 626], "trapped_electrons'_Kohn–Sham_level_eV": {"r²SCAN": -0.38, "HSE06": -1.0, "DD-PBE0": -1.7, "HISS": -1.57, "HSE06, relaxed": -1.08}, "formation_energy_eV": {"r²SCAN": 4.58, "HSE06": 4.17, "DD-PBE0": 3.87, "HISS": 4.12, "HSE06, relaxed": 4.13}, "of_which_the_images'_correction_in_r²SCAN_eV": 0.07, "to_add_for_a_free_energy_eV": {"for its H, against 0.05 bar of H₂": {"100 °C": 0.31}, "note": "Those two gases can't be in equilibrium together. In H₂, water sets a far lower potential for O, which wasn't calculated."}}], "level_(+1/−1)_from_the_conduction_edge_eV": {"r²SCAN": 0.95, "HSE06": 0.71, "DD-PBE0": 0.4, "HISS": 0.34, "HSE06, relaxed": 0.67}, "that_level_with_the_lower_forms_one_hop_away_eV": {"r²SCAN": 1.23, "HSE06": 1.07, "DD-PBE0": 0.75, "HISS": 0.65}, "stable_charge_at_the_conduction_edge,_before_any_hop": {"r²SCAN": "+1", "HSE06": "+1", "DD-PBE0": "+1", "HISS": "+1", "HSE06, relaxed": "+1"}, "those_methods_agree_on_it": true, "notes": ["At charge 0, in r²SCAN, the highest filled level lies over the conduction edge or within 0.6 eV of it, so in a larger cell the band may take its electrons.", "At charge −1, a start whose charge was trapped further off, and so doesn't count as this defect's, lay 0.1 eV lower in the search."], "note_on_the_runs": "A run of rough relaxations has up to four, with the time of all and the steps of the longest.", "run_times": ["rough r²SCAN relaxations of a search, in our DFT code, 21 runs (168 atoms): 57 to 725 s each on 8 vCPUs (AMD EPYC).", "relaxations with a learned potential, and not DFT, 2 runs (168 atoms): 7 to 8 s each on one shared H100.", "rough r²SCAN relaxations of a search, in our DFT code, 36 runs (168 atoms): 112 to 1,862 s each on 4 vCPUs (AMD EPYC, Intel Xeon).", "r²SCAN relaxation and single point, in our DFT code, 6 runs (168 atoms): 189 to 418 s each on 8 vCPUs (AMD EPYC, Intel Xeon).", "single points in HSE06, DD-PBE0, HISS, with the search for lower states, in our DFT code, 2 runs (168 atoms): 37 to 61 s each on one H200.", "HSE06 relaxation and single point, in our DFT code, 2 runs (168 atoms): 23 to 31 s each on one H200.", "r²SCAN force constants by finite differences, in our DFT code, 3 runs (168 atoms): 219 to 342 s each on 8 vCPUs (AMD EPYC, Intel Xeon).", "single points in HSE06, DD-PBE0, HISS, with the search for lower states, in our DFT code, 2 runs (168 atoms): 39 to 95 s each on one H100.", "HSE06 relaxation and single point, in our DFT code, 2 runs (168 atoms): 25 to 44 s each on one H100.", "the molecule O₂ in each method, in our DFT code (2 atoms): 43 s on one H200.", "the molecule H₂ in each method, in our DFT code (2 atoms): 44 s on one H200.", "single points in r²SCAN, HSE06, DD-PBE0, HISS, with the search for lower states, in our DFT code (168 atoms): 125 s on one H200.", "single points in HSE06, with the search for lower states, in our DFT code (168 atoms): 42 s on one H200."]}